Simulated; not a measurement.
{"material": "amorphous SiO₂/largely crystalline HfO₂ with an oxide layer of 75% Tc and 25% Nb", "family": "dipole layers between amorphous silica and largely crystalline hafnia", "design": {"dopant": "Nb", "codopant": "Tc", "share": 75}, "added_cations_1e14_per_cm2": {"Nb": 1.81, "Tc": 5.44}, "method": "Learned potentials made this structure. NEP89 quenched the two films, and PET-MAD relaxed them, and then, with every mass set to 25 u, melted the middle of the stack at 5000 K, held it at 3200 K for 4.5 ps, cooled it to 1400 K in 9 ps and then to 100 K, and relaxed it. r²SCAN at 500 eV (PAW, Γ point, dipole correction) then relaxed it for up to 12 steps, towards 0.12 eV/Å. Atoms tagged 0 stayed where the potentials put them, and those tagged 2 moved as one body. The undoped stacks' and crystalline oxides' values were calculated beforehand in the DFT code, with the same PAW files. A threshold shift is the vacuum step of a blank, which is the same stack with a layer of HfO₂, less this stack's. In trials with Tc alone, no chain of bonds joined the silica to the hafnia in 8 of 11 cells. The shift of such a cell is that of two separate faces with the oxide between them, and not of a bonded gate stack.", "check_against_measurements": "This method missed its check: for six elements, differences between mean shifts were 0.32 V off, where 0.25 was allowed and predicting no change gives 0.44. That supports a large change's direction, and not its size. The other quantities are unchecked. No measured shift was compared for Nb. No measured shift was compared for Tc.", "limits": "There is no silicon channel, gate metal or fixed charge, and the layer was put at the interface by hand. The potentials have no explicit long-range electrostatics. PET-MAD's energies favour large dipoles more than r²SCAN's do, so it probably exaggerates differences between layers. The slab's free faces can set its gap. The melt's height is fixed by an assumed volume for each oxide, which the added thickness mostly repeats.", "note": "This is one small glass. Its step scatters from glass to glass by 0.6 to 1.2 V, depending on the layer, so only the mean of many is a prediction. A state's shares are as the DFT code divides it among the atoms, and another division would give other shares.", "zero_of_the_shifts": "The blank only adds HfO₂ to HfO₂, which should shift nothing, yet its vacuum step lies 0.26 ± 0.05 V from that of the stack with no layer, for an unknown cause. So the zero of these shifts is unsure by about that much, and those from the blank were mostly more negative than the measured ones.", "r2SCAN": {"vacuum_step_hafnia_less_silica_eV": -1.507, "slab_gap_eV": 2.146, "highest_filled_state_shares": {"Si": 0.0, "O": 0.95, "Hf": 0.05, "Tc": 0.0, "Nb": 0.0}, "lowest_empty_state_shares": {"Si": 0.0, "O": 0.48, "Hf": 0.02, "Tc": 0.46, "Nb": 0.05}, "threshold_shift_V": -0.272, "largest_force_left_eV_per_angstrom": 0.522, "dopants": {"Nb": {"effective_coordination_number": 5.41, "oxygen_bond_angstrom": 1.972, "share_of_its_oxygens_on_Si": 0.0, "share_of_its_oxygens_on_Hf": 0.75}, "Tc": {"effective_coordination_number": 3.82, "oxygen_bond_angstrom": 1.708, "share_of_its_oxygens_on_Si": 0.0, "share_of_its_oxygens_on_Hf": 0.29}}, "Si_O_Si_bridges": 48, "oxygens_on_one_Si": 0, "O_O_bonds": 0}, "structure_from_the_learned_potentials": {"cell_angstrom": [10.5, 10.5, 32.0], "elements": "Si O O Si O O O O O O O O O O Si O O O O Si O Si O Si O O O Si O O Si O Si Si O O O O O Si O O Si Si Si Si Si O O O O O O Si Si O O O Si Si Si Si O O O O O O Si Si O O O O O Hf O O Hf Hf O O O Hf Hf O Hf O Hf O O Hf O O O O O O O O O O Hf Hf O Hf O Hf Hf Hf O O Hf O O O O O O O O Hf O O O O O O Hf O O Hf O Hf Hf O Hf O Hf Hf Hf O O O O O Tc O O O O Tc Nb O O O O O O O O O O O O O O Tc Tc Nb O O O O Tc O O Tc", "tags": "0110000011001011011111110101001001100110111010111110011011000011000001101222211212122212221112222212212111211111211122111211212112221111222121221111111111111111111111111111111111", "positions_angstrom": [[5.218, 5.362, 8.089], [1.209, 6.011, 11.666], [8.085, 3.87, 9.363], [4.324, 3.213, 6.2], [1.137, 1.319, 6.016], [6.629, 0.207, 6.219], [0.399, 10.289, 8.17], [4.559, 6.758, 7.53], [2.536, 4.433, 9.951], [2.717, 0.985, 12.724], [2.836, 3.386, 5.558], [2.194, 7.564, 6.746], [0.837, 8.079, 9.999], [7.838, 1.337, 8.336], [1.567, 3.237, 9.428], [9.506, 6.086, 10.143], [4.456, 1.588, 6.329], [9.096, 9.293, 9.939], [5.949, 6.894, 11.95], [9.267, 1.525, 12.1], [5.424, 5.444, 9.702], [4.478, 9.764, 9.486], [3.9, 0.276, 10.585], [6.43, 2.579, 12.007], [0.028, 6.51, 5.598], [9.391, 10.44, 12.378], [10.154, 7.907, 7.751], [0.112, 6.966, 10.974], [5.563, 3.87, 5.324], [4.366, 4.037, 7.623], [1.714, 2.13, 12.097], [4.326, 9.26, 6.378], [7.028, 4.199, 6.026], [9.4, 4.796, 9.178], [9.741, 7.83, 12.039], [3.38, 8.829, 8.742], [7.637, 2.713, 6.234], [5.519, 8.743, 10.175], [5.229, 1.628, 12.578], [1.472, 2.885, 6.295], [3.817, 5.631, 11.833], [7.347, 9.041, 12.008], [5.862, 8.503, 11.738], [0.607, 7.782, 6.428], [2.421, 4.945, 11.499], [0.201, 0.11, 6.549], [8.889, 9.136, 11.575], [6.054, 4.175, 12.001], [0.185, 2.094, 12.641], [7.907, 2.249, 12.674], [4.807, 9.467, 12.601], [1.792, 2.91, 7.886], [9.182, 0.542, 6.238], [5.35, 5.504, 11.34], [7.923, 2.27, 9.624], [9.522, 5.233, 7.647], [6.546, 2.115, 10.451], [1.72, 1.995, 10.461], [10.381, 8.952, 8.983], [7.81, 1.194, 6.734], [5.103, 0.162, 6.77], [3.623, 8.076, 7.317], [0.089, 3.816, 9.595], [9.165, 1.719, 10.494], [5.194, 0.178, 8.378], [0.514, 9.245, 5.714], [6.644, 5.122, 7.321], [0.252, 3.848, 5.822], [9.777, 5.136, 6.06], [4.175, 0.443, 12.173], [2.228, 3.636, 12.445], [8.309, 4.967, 5.338], [0.174, 4.535, 22.922], [5.364, 8.406, 24.851], [5.365, 5.687, 24.667], [1.867, 6.942, 26.248], [1.866, 5.688, 24.667], [8.886, 7.405, 21.048], [0.05, 3.275, 21.321], [5.362, 1.686, 26.24], [7.187, 9.766, 22.942], [3.612, 0.393, 26.605], [3.574, 9.786, 23.041], [7.113, 9.524, 25.137], [0.114, 4.279, 25.154], [1.861, 3.162, 24.858], [3.508, 8.516, 21.425], [7.11, 2.834, 26.674], [8.861, 1.686, 26.242], [8.863, 3.165, 24.861], [6.886, 7.038, 22.474], [3.661, 3.15, 21.373], [8.892, 2.123, 20.995], [7.113, 8.088, 26.67], [1.857, 0.438, 24.653], [8.868, 5.693, 24.673], [8.86, 0.44, 24.654], [1.866, 8.408, 24.85], [1.886, 9.826, 21.099], [0.111, 2.833, 26.676], [5.362, 0.436, 24.652], [8.788, 4.594, 21.081], [3.613, 4.276, 25.147], [1.827, 0.712, 22.558], [7.644, 4.768, 18.504], [8.791, 5.98, 22.517], [3.615, 8.09, 26.669], [1.85, 5.963, 22.563], [7.121, 3.228, 21.359], [2.228, 4.93, 18.905], [7.081, 4.568, 23.005], [1.846, 7.301, 20.974], [5.364, 6.94, 26.249], [3.601, 7.06, 22.955], [6.929, 10.29, 19.383], [7.109, 1.801, 22.783], [7.11, 0.392, 26.609], [3.617, 5.645, 26.622], [6.842, 2.59, 19.168], [1.856, 9.166, 16.884], [0.083, 1.83, 22.83], [3.614, 9.525, 25.133], [0.271, 8.803, 19.1], [10.068, 7.884, 16.438], [7.115, 5.645, 26.627], [0.109, 7.056, 22.785], [8.865, 8.411, 24.859], [0.113, 9.783, 22.986], [8.884, 0.703, 22.544], [5.364, 3.161, 24.855], [0.122, 5.646, 26.63], [1.86, 1.686, 26.241], [8.948, 9.87, 21.025], [5.357, 0.573, 22.555], [7.278, 8.686, 21.128], [2.187, 3.793, 17.18], [0.115, 9.527, 25.135], [0.109, 0.392, 26.61], [8.867, 6.943, 26.255], [0.142, 8.544, 21.309], [7.113, 4.279, 25.152], [4.797, 6.914, 20.908], [3.611, 2.834, 26.67], [0.118, 8.089, 26.669], [4.229, 4.441, 14.529], [9.596, 4.87, 16.609], [0.766, 8.095, 17.587], [3.851, 8.568, 19.14], [3.616, 1.76, 22.831], [2.082, 4.692, 20.937], [9.314, 10.346, 17.286], [10.114, 1.304, 17.08], [5.255, 5.912, 22.443], [3.63, 4.528, 22.981], [9.218, 2.502, 17.883], [5.319, 9.528, 21.219], [4.419, 0.971, 18.454], [6.675, 1.023, 16.982], [5.176, 7.595, 17.007], [5.378, 4.464, 21.147], [9.558, 6.592, 18.636], [1.332, 1.223, 17.798], [5.322, 3.968, 17.016], [6.421, 2.831, 14.776], [3.404, 3.218, 19.227], [10.191, 1.67, 15.45], [3.821, 1.919, 15.933], [4.971, 7.349, 18.65], [9.293, 4.966, 18.254], [2.952, 2.191, 17.658], [1.666, 6.575, 17.85], [1.805, 2.175, 21.07], [0.242, 4.169, 19.218], [6.581, 7.628, 19.288], [4.981, 3.305, 15.499], [5.327, 1.923, 21.008], [4.146, 5.787, 18.713], [6.198, 1.111, 18.586]]}, "structure_after_r2SCAN": {"cell_angstrom": [10.5, 10.5, 32.0], "elements": "Si O O Si O O O O O O O O O O Si O O O O Si O Si O Si O O O Si O O Si O Si Si O O O O O Si O O Si Si Si Si Si O O O O O O Si Si O O O Si Si Si Si O O O O O O Si Si O O O O O Hf O O Hf Hf O O O Hf Hf O Hf O Hf O O Hf O O O O O O O O O O Hf Hf O Hf O Hf Hf Hf O O Hf O O O O O O O O Hf O O O O O O Hf O O Hf O Hf Hf O Hf O Hf Hf Hf O O O O O Tc O O O O Tc Nb O O O O O O O O O O O O O O Tc Tc Nb O O O O Tc O O Tc", "tags": "0110000011001011011111110101001001100110111010111110011011000011000001101222211212122212221112222212212111211111211122111211212112221111222121221111111111111111111111111111111111", "positions_angstrom": [[5.218, 5.362, 8.089], [1.206, 6.01, 11.663], [8.079, 3.873, 9.366], [4.324, 3.213, 6.2], [1.137, 1.319, 6.016], [6.629, 0.207, 6.219], [0.399, 10.289, 8.17], [4.559, 6.758, 7.53], [2.533, 4.42, 9.958], [2.709, 0.984, 12.726], [2.836, 3.386, 5.558], [2.194, 7.564, 6.746], [0.839, 8.078, 9.995], [7.838, 1.337, 8.336], [1.559, 3.232, 9.43], [9.505, 6.09, 10.142], [4.456, 1.588, 6.329], [9.104, 9.3, 9.947], [5.93, 6.897, 11.949], [9.241, 1.538, 12.127], [5.416, 5.446, 9.702], [4.475, 9.77, 9.486], [3.908, 0.286, 10.59], [6.412, 2.585, 12.008], [0.028, 6.51, 5.598], [9.362, 10.449, 12.392], [10.154, 7.907, 7.751], [0.112, 6.969, 10.97], [5.563, 3.87, 5.324], [4.366, 4.037, 7.623], [1.698, 2.124, 12.105], [4.326, 9.26, 6.378], [7.028, 4.199, 6.026], [9.397, 4.796, 9.178], [9.758, 7.842, 12.043], [3.38, 8.829, 8.742], [7.637, 2.713, 6.234], [5.516, 8.751, 10.177], [5.227, 1.636, 12.594], [1.472, 2.885, 6.295], [3.811, 5.616, 11.841], [7.349, 9.021, 11.998], [5.856, 8.506, 11.738], [0.607, 7.782, 6.428], [2.412, 4.936, 11.503], [0.201, 0.11, 6.549], [8.89, 9.139, 11.58], [6.045, 4.181, 11.997], [0.171, 2.085, 12.67], [7.875, 2.26, 12.716], [4.81, 9.477, 12.602], [1.792, 2.91, 7.886], [9.182, 0.542, 6.238], [5.341, 5.505, 11.336], [7.912, 2.273, 9.625], [9.522, 5.233, 7.647], [6.539, 2.111, 10.457], [1.698, 1.992, 10.471], [10.381, 8.952, 8.983], [7.81, 1.194, 6.734], [5.103, 0.162, 6.77], [3.623, 8.076, 7.317], [0.084, 3.815, 9.595], [9.141, 1.738, 10.526], [5.194, 0.178, 8.378], [0.514, 9.245, 5.714], [6.644, 5.122, 7.321], [0.252, 3.848, 5.822], [9.777, 5.136, 6.06], [4.174, 0.455, 12.179], [2.212, 3.633, 12.454], [8.309, 4.967, 5.338], [-0.365, 4.975, 23.955], [4.819, 8.829, 25.899], [4.82, 6.11, 25.714], [1.322, 7.365, 27.296], [1.322, 6.111, 25.714], [8.288, 7.782, 22.113], [-0.52, 3.694, 22.353], [4.817, 2.109, 27.288], [6.574, 10.18, 24.036], [3.067, 0.816, 27.652], [3.083, 10.204, 24.064], [6.568, 9.947, 26.185], [-0.43, 4.702, 26.202], [1.316, 3.584, 25.906], [3.039, 9.007, 22.426], [6.566, 3.257, 27.722], [8.316, 2.109, 27.29], [8.319, 3.588, 25.909], [6.473, 7.446, 23.829], [3.1, 3.627, 22.429], [8.335, 2.534, 22.017], [6.568, 8.511, 27.718], [1.312, 0.861, 25.701], [8.323, 6.116, 25.72], [8.316, 0.862, 25.701], [1.321, 8.831, 25.898], [1.35, 10.249, 22.164], [-0.433, 3.256, 27.723], [4.817, 0.858, 25.7], [8.252, 5.009, 22.125], [3.069, 4.699, 26.194], [1.27, 1.155, 23.59], [7.312, 5.312, 19.307], [8.318, 6.383, 23.576], [3.071, 8.513, 27.717], [1.33, 6.431, 23.605], [6.579, 3.662, 22.39], [1.784, 5.686, 20.085], [6.515, 4.976, 24.046], [1.374, 7.72, 21.902], [4.82, 7.363, 27.297], [3.088, 7.474, 23.879], [6.535, 11.016, 19.719], [6.585, 2.231, 23.827], [6.566, 0.815, 27.657], [3.072, 6.068, 27.669], [6.321, 3.271, 20.205], [1.491, 9.895, 18.063], [-0.482, 2.26, 23.841], [3.07, 9.948, 26.181], [-0.306, 9.507, 20.132], [9.739, 8.596, 17.428], [6.57, 6.068, 27.675], [-0.386, 7.517, 23.764], [8.32, 8.834, 25.907], [-0.46, 10.213, 23.997], [8.311, 1.093, 23.561], [4.82, 3.584, 25.903], [-0.423, 6.069, 27.678], [1.316, 2.109, 27.289], [8.269, 10.227, 22.088], [4.82, 1.087, 23.593], [6.568, 8.937, 22.366], [1.807, 4.772, 18.214], [-0.429, 9.95, 26.183], [-0.436, 0.815, 27.658], [8.322, 7.366, 27.303], [-0.465, 9.006, 22.297], [6.569, 4.702, 26.2], [4.739, 7.688, 22.122], [3.067, 3.257, 27.718], [-0.426, 8.512, 27.716], [3.728, 5.452, 14.985], [9.404, 5.536, 17.564], [0.346, 8.824, 18.66], [3.398, 9.138, 20.202], [3.04, 2.203, 23.865], [1.589, 5.156, 22.039], [9.112, 11.176, 17.539], [9.8, 2.195, 17.685], [4.801, 6.347, 23.559], [3.13, 4.962, 24.057], [8.889, 3.092, 18.807], [4.829, 10.2, 22.14], [4.096, 1.86, 19.065], [6.421, 2.284, 17.623], [4.598, 8.273, 17.913], [4.828, 5.062, 22.182], [9.103, 7.252, 19.602], [1.024, 2.039, 18.347], [5.358, 5.331, 17.189], [5.808, 3.686, 15.025], [2.876, 3.858, 20.235], [9.81, 2.948, 16.198], [3.523, 3.194, 16.793], [4.531, 8.008, 19.549], [8.949, 5.625, 19.175], [2.575, 3.143, 18.479], [1.246, 7.324, 18.997], [1.262, 2.635, 22.094], [-0.2, 4.834, 20.246], [6.132, 8.312, 20.141], [4.638, 4.43, 15.956], [4.797, 2.525, 22.11], [3.774, 6.432, 19.813], [5.874, 1.965, 19.183]]}, "run_times": ["melt and quench of 2 cells with the learned potential PET-MAD, 64 runs (178 atoms): 2,289 to 5,426 s each on 4 vCPUs (AMD EPYC, Intel Xeon).", "r²SCAN relaxation, 127 runs (178 atoms): 216 to 880 s each on 16 vCPUs (AMD EPYC, Intel Xeon).", "HSE06 single point, 4 runs (178 atoms): 954 to 1,669 s each on 16 vCPUs (AMD EPYC, Intel Xeon)."]}